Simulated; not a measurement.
{"formula": "FePd2Pt3", "space_group": "Cmmm", "property": "Bader charges", "method": {"name": "r²SCAN, with Bader's analysis of the density", "program": "our DFT code", "known_error": "In our tests on over 100 crystals, our DFT code's and VASP's mean charges of an element differed by 0.01 e in the median, and by about 0.3 e at most, in perchlorates, where our DFT code's match a calculation with all the electrons."}, "notes": ["Sites are numbered by element in the order of the structure's list, and are given only where an element's atoms differ by 0.05 e or more.", "A Bader charge is not an oxidation state: in a salt it's usually smaller, and in an alloy it also counts how the atoms share the space.", "Our own script averages the atoms' charges, and gives any maximum of the density on a bond between two like atoms of a non-metal or metalloid to those atoms.", "Electrons between the atoms, as in an electride, count as an atom's unless the density has a maximum there.", "The values leave out spin–orbit coupling.", "The remaining notes are on the crystal's structure and ground state.", "r²SCAN can give a metal moments that are too large, or that the real one lacks, and can choose the wrong order."], "values": {"mean_charges_e": {"Fe": 0.98, "Pd": 0.06, "Pt": -0.37}, "charges_of_unlike_sites_e": {"Pd1": -0.03, "Pd2": 0.09, "Pd3": 0.08}, "mean_basin_volumes_Å3": {"Fe": 9.5, "Pd": 14.2, "Pt": 16.9}}, "structure": {"cell": {"a": 3.904, "b": 11.79, "c": 7.694}, "sites": [["Fe", "4i", 0, 0.3395, 0], ["Pd", "2a", 0, 0, 0], ["Pd", "2d", 0, 0, 0.5], ["Pd", "4j", 0, 0.3312, 0.5], ["Pt", "4l", 0, 0.5, 0.2456], ["Pt", "8n", 0, 0.1698, 0.233]], "relaxed_in": "r²SCAN", "starting_structure": "a calculated one from the Alexandria database"}, "ground_state": {"method": "r²SCAN", "program": "our DFT code", "energy_above_hull_meV_per_atom": 0, "magnetic_order": "ferromagnetic"}, "run_times": {"this_property": ["Our DFT code, r²SCAN single point with Bader charges (12 atoms, 600 k-points, spin-polarised): 74 s on 16 vCPUs (AMD EPYC)."]}}